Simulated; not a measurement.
{"formula": "Ag2PbCuBr6", "space_group": "P1", "property": "band gap", "method": {"name": "HSE06, without phonons or spin–orbit coupling", "program": "dft", "known_error": "In our tests on 44 magnetic insulators of 3d metals, HSE06 missed the measured gap, mostly an edge of absorption, by 0.7 eV on average, and was usually too wide."}, "notes": ["The least direct gap is taken within one spin.", "Spin–orbit coupling, which is left out, may narrow or close this gap.", "In our tests on 186 insulators with lead, it took 0.3 eV off the gap in the median, and up to 1.4.", "HSE06 with spin–orbit coupling isn't set up here for magnets.", "Coordinates of k are in the reciprocal axes of the conventional cell.", "The remaining notes are on the crystal's structure and ground state.", "r²SCAN binds monovalent Cu in halides too weakly against divalent Cu and the metal, by 0.3 to 0.5 eV for each Cu atom in our tests against measurement. So it makes the real CuCl, CuBr and CuI unstable, and halides with less Cu too stable.", "Without a U, r²SCAN+rVV10 can turn an insulating oxide or halide with moments into a metal.", "r²SCAN+rVV10 can give a metal moments that are too large, or that the real one lacks, and can choose the wrong order."], "caution": "The crystal's structure or ground state is in some doubt; see the notes after the results.", "structure": {"cell": {"a": 6.877, "b": 6.913, "c": 7.4, "alpha": 63.61, "beta": 89.86, "gamma": 64.06}, "sites": [["Ag", "1a", 0, 0, 0], ["Ag", "1a", 0.5, 0.0023, 0.5337], ["Pb", "1a", 0.6917, 0.6092, 0.0886], ["Cu", "1a", 0.183, 0.6178, 0.5736], ["Br", "1a", 0.1161, 0.4783, 0.3333], ["Br", "1a", 0.2608, 0.7755, 0.7946], ["Br", "1a", 0.3894, 0.7989, 0.3347], ["Br", "1a", 0.5814, 0.1419, 0.801], ["Br", "1a", 0.7912, 0.091, 0.3073], ["Br", "1a", 0.9522, 0.4723, 0.7922]], "relaxed_in": "r²SCAN+rVV10", "starting_structure": "a calculated one from the Alexandria database"}, "values": {"band_gap_eV": 0.45, "gap_type": "indirect", "valence_top_at": "zone-boundary point k = (0, 0.5, 0)", "conduction_bottom_at": "zone-boundary point k = (0, 0.5, 0.5)", "least_direct_gap_eV": 0.86, "least_direct_gap_at": "zone-boundary point k = (0, 0.5, 0)", "band_gap_with_spin_orbit_eV": null, "sizes_of_the_largest_moments_within_atomic_spheres_μB": {"Cu": 0.56}}, "ground_state": {"method": "r²SCAN+rVV10", "program": "dft", "energy_above_hull_meV_per_atom": 61, "band_gap_eV": 0.0, "band_gap_with_spin_orbit_eV": 0.0, "magnetic_order": "ferromagnetic", "kind_of_order_is_decided_in_this_method": false}, "notes_on_the_results": {"notes": ["Both edges belong to the minority spin.", "The remaining notes are on the crystal's structure and ground state.", "The magnetic order is undecided, since the lowest states are too close to rank with confidence."]}, "run_times": {"this_property": ["HSE06 single point with band energies, 3 runs (10 atoms, 60 k-points, spin-polarised): from 72 s to 2.5 min (both of those: bands at 9 k-points) on 16 vCPUs (Intel Xeon), summing to 6.2 min.", "PBEsol+U single point, 2 runs (10 atoms, 12 k-points, spin-polarised): 9 to 15 s each on 4 vCPUs (Intel Xeon).", "PBEsol+U search for the lowest filling of the orbitals (10 atoms, 12 k-points, spin-polarised, light settings): 20 s on 4 vCPUs (Intel Xeon).", "Together these used 1.7 vCPU-hours."]}}